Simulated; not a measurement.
{"formula": "ZnIn2O4", "space_group": "Fd-3m", "property": "point defect", "of": {"defect": "In on Zn's site"}, "method": {"name": "r²SCAN supercell at one k-point, searched from several starting structures in PBEsol, relaxed in VASP, given its energies by single points in our DFT code, corrected for its size, and set against HSE06's band edges", "program": "VASP 6.6.1 for the supercells' structures, with our DFT code for their energies, our DFT code for the band edges and the permittivity, and pydefect 0.10.1 for the correction", "known_error": "This sort of defect wasn't checked systematically, but donors' levels deeper than 0.1 eV were 0.4 eV from measured ones on average, and anion vacancies' 0.6 eV; formation energies were 0.5 eV off for Schottky and Frenkel pairs, nearly all in halides, and a like calculation of neutral oxygen vacancies was 0.8 eV off. All those tests but the oxygen vacancies' had VASP's energies for the supercells, and not our DFT code's. The cells weren't relaxed again in our DFT code, which would usually change the energies only slightly."}, "notes": ["Charges from +1 to −1 were calculated, in a supercell of 84 atoms whose images lie 10.9 Å apart. There, at one mean-value k-point, away from Γ, VASP relaxed nine defect structures with PBEsol, and then, with r²SCAN, the best at each charge that the defect held. A relaxation stops, often at its first step in the second functional, once it is predicted to gain under 4 meV more in the first or 8 meV in the second, and that gain is counted. One that runs out of steps may have up to 50 meV left. The size correction (after Kumagai and Oba) uses a static permittivity of 10.5.", "O₂ is taken as no richer than at 1000 K and 1 bar, and all else is at 0 K.", "The remaining notes are on the crystal's structure and ground state.", "The gap of an oxide of Zn, Cd, In or tetravalent Sn in r²SCAN is often half the real one."], "caution": "Some of these results are doubtful; see the notes after them.", "values": {"host_band_gap_eV": 2.95, "stable_charges": [1, 0], "further_charges_may_be_stable": true, "transition_levels": [{"charges": "+1/0", "above_valence_band_eV": 2.92, "below_conduction_band_eV": 0.03, "kind": "shallow donor"}], "formation_energy_with_fermi_level_at_valence_band_top_eV": {"+1": -3.1, "0": -0.18}, "formation_energy_with_fermi_level_in_mid_gap_eV": -1.62, "growth_for_these_energies": {"favours_the_defect": "most", "chemical_potentials_from_elements_at_0_K_eV": {"In": 0.0, "Zn": -0.19}, "in_equilibrium_with": ["the phases into which the crystal would decompose, in its place", "elemental In", "solid In₂O₃ from the Materials Project", "solid ZnO from the Materials Project"]}, "opposite_growth": {"chemical_potentials_from_elements_at_0_K_eV": {"In": -2.98, "Zn": -2.17}, "in_equilibrium_with": ["the phases into which the crystal would decompose, in its place", "O₂ gas at 1000 K and 1 bar", "solid In₂O₃ from the Materials Project", "solid ZnO from the Materials Project"], "adds_to_formation_energy_eV": 0.99}}, "structure": {"origin_choice": 2, "cell": {"a": 8.925}, "sites": [["Zn", "8a", 0.125, 0.125, 0.125], ["In", "16d", 0.5, 0.5, 0.5], ["O", "32e", 0.256, 0.256, 0.256]], "relaxed_in": "r²SCAN", "starting_structure": "a calculated one from the Materials Project"}, "ground_state": {"method": "r²SCAN", "program": "our DFT code", "energy_above_hull_meV_per_atom": 33, "magnetic_order": "none"}, "notes_on_the_results": {"notes": ["Its formation energy is below zero at every Fermi level, so either the crystal takes up this defect in bulk, or a competing phase that would limit it isn't listed.", "Aligned by the mean electrostatic potential, HSE06's valence-band top lies 0.77 eV below r²SCAN's, and its conduction-band bottom 0.25 eV above r²SCAN's, whose gap is 1.93 eV with the supercell's settings. Unless it is said below, a deep level stays put while those edges move, so its depth changes by that edge's shift.", "The formation energies and levels are from single points in our DFT code with r²SCAN, at the same k-point, on the structures that VASP relaxed: the perfect cell's and the defect's at a charge of +1. The elements' energies are our DFT code's too, as the chemical potentials are. The structures, the spins, the orbitals that decide which states count and the band masses are VASP's. So are r²SCAN's own gap and band edges above.", "The level (+1/0) is shallow: no deeper state of its electron was found by a search that began in PBEsol, and a hydrogen-like model with a calculated band mass of 0.22 free-electron masses binds it by roughly 0.027 eV.", "At a charge of +1, it has 4 O at 2.06 Å, where Zn had 4 O at 2.02 Å.", "These energies put the crystal 33 meV per atom above its competing phases of other formulas, so it is taken as level with them, which narrows the chemical potentials' range or fixes them.", "At a charge of −1 the extra electrons spread widely from each of the search's usual starting structures that settled in PBEsol, whose conduction band lies too low. So three distorted starting structures were relaxed again at a k-point where that band lies 1.06 eV higher. None gave a settled structure with those electrons localised in the gap. A DX centre isn't ruled out.", "Only the nearest neighbours are listed, so longer bonds may be left out. HSE06 often makes so wide a gap too narrow, by a few tenths of an eV or, in the widest, by over 2 eV, so levels may lie further from one edge or both than is given, and one just inside the true gap may be missed. The edges' error also passes into the formation energies of charged states, and of those with a shallow or localised carrier.", "The remaining notes are on the crystal's structure and ground state.", "Learned potentials relaxed some other structures of this formula and put them higher, and DFT didn't calculate them, so one may still be lower."]}, "run_times": {"this_property": ["Our DFT code, r²SCAN single point, 3 runs: from 4 s (14 atoms, 4×4×4 k-mesh) to 26 s (84 atoms, 1 k-point, charged cell) on 4 vCPUs (Intel Xeon), summing to 53 s.", "Our DFT code, HSE06 single point (14 atoms, 4×4×4 k-mesh): 18 s on 16 vCPUs (Intel Xeon).", "Our DFT code, r²SCAN single point with band energies (14 atoms, 5×5×5 k-mesh, bands at 4 k-points): 6 s on 4 vCPUs (Intel Xeon 6975P-C).", "Our DFT code, r²SCAN DFPT Γ-point phonons, permittivity and Born charges with their ground state (14 atoms, 5×5×5 k-mesh, further k-points of its own for the field's response): 2.7 min on 4 vCPUs (AMD EPYC).", "pydefect, finite-size charge corrections, 8 runs: 2 to 4 s each on 4 vCPUs, summing to 20 s.", "Its runs, timed or not, include those on the perfect crystal, and any on an element, but not those behind its hull of competing phases."]}}